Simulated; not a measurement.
{"formula": "BiMn3(BO3)4", "space_group": "C2", "property": "magnetic ordering temperature, exchange couplings and magnons", "method": {"name": "r²SCAN+U (U = 1.7 eV on Mn) fit to collinear orders' energies, with a classical Monte Carlo", "program": "The DFT code and UppASD 6.0.2", "known_error": "On oxides and fluorides with a U it was mostly too low, and came within a quarter of the measured ordering temperature for 7 of 9 in our first test but only 1 of 11 in a second, where it gave 0.1 to 2 times the measured one, and it was far too high for a ferromagnetic iodide."}, "notes": ["These values belong to the calculated collinear order, which may well not be the real one, and another order would have others.", "The couplings are from the energies of collinear orders, with the relaxed crystal held. 22 runs were made, in cells of up to 80 atoms. The k-meshes have 12 to 24 points.", "The model leaves out anisotropy, which can hold a collinear order against a small gain.", "The Curie–Weiss temperature is much rougher than an ordering temperature, and can have the wrong sign where couplings compete.", "A coupling's neighbours are the number of such pairs that an atom of its first site has, on average.", "With the same couplings, quantum spins S would have mean-field and Curie–Weiss temperatures (S + 1)/S times as large as these classical ones.", "With a U the couplings and magnons may still be too strong. Classical spins order too low, which can hide that in the temperature.", "An element's sites are numbered as they come in the structure.", "The values leave out spin–orbit coupling.", "The remaining notes are on the crystal's structure and ground state.", "In our tests on oxides, the gap in r²SCAN with a U missed measured ones by 0.5 eV on average, and was about as often too wide as too narrow.", "r²SCAN+U can choose the wrong magnetic order, or give one to a crystal that really has none.", "With a U, an order of the d orbitals can distort a crystal far more than it really does."], "caution": "Some of these results are doubtful; see the notes after them.", "structure": {"cell": {"a": 7.41, "b": 9.269, "c": 6.497, "beta": 113.15}, "sites": [["Bi", "2a", 0, 0, 0], ["Mn", "2a", 0, 0.4293, 0], ["Mn", "4c", 0.2195, 0.7622, 0.541], ["B", "2b", 0, 0.043, 0.5], ["B", "2b", 0, 0.4779, 0.5], ["B", "4c", 0.2174, 0.7169, 0.0546], ["O", "2b", 0, 0.6291, 0.5], ["O", "2b", 0, 0.8941, 0.5], ["O", "4c", 0.0871, 0.4104, 0.3761], ["O", "4c", 0.092, 0.1101, 0.381], ["O", "4c", 0.161, 0.7973, 0.195], ["O", "4c", 0.1959, 0.2787, 0.0762], ["O", "4c", 0.2, 0.5683, 0.038]], "relaxed_in": "r²SCAN+U (U = 1.7 eV on Mn)", "starting_structure": "a calculated one from the Alexandria database"}, "values": {"curie_temperature_K": null, "mean_field_temperature_K": null, "curie_weiss_temperature_K": 7.6, "model_keeps_the_order": false, "magnon_bandwidth_meV": null, "mean_spins_with_what_they_induce_μB": {"Mn1": 4.0, "Mn2": 4.0}, "chief_couplings": [{"pair": "Mn2–Mn2", "distance_Å": 3.08, "neighbours": 1, "spins": "opposed", "J_meV": -9.8}, {"pair": "Mn2–Mn2", "distance_Å": 4.39, "neighbours": 1, "spins": "opposed", "J_meV": -0.9}, {"pair": "Mn2–Mn2", "distance_Å": 4.71, "neighbours": 2, "spins": "opposed", "J_meV": 1.4}, {"pair": "Mn2–Mn2", "distance_Å": 5.93, "neighbours": 2, "spins": "parallel", "J_meV": 1.5}, {"pair": "Mn2–Mn2", "distance_Å": 5.93, "neighbours": 2, "spins": "parallel", "J_meV": 1.3}, {"pair": "Mn2–Mn2", "distance_Å": 6.49, "neighbours": 2, "spins": "parallel", "J_meV": -0.24}, {"pair": "Mn2–Mn2", "distance_Å": 6.49, "neighbours": 1, "spins": "opposed", "J_meV": -0.22}, {"pair": "Mn1–Mn2", "distance_Å": 3.28, "neighbours": 2, "spins": "half opposed", "J_meV": 2.9}, {"pair": "Mn1–Mn2", "distance_Å": 4.98, "neighbours": 2, "spins": "half opposed", "J_meV": -1.3}, {"pair": "Mn1–Mn2", "distance_Å": 4.98, "neighbours": 2, "spins": "half opposed", "J_meV": 0.06}, {"pair": "Mn1–Mn2", "distance_Å": 5.33, "neighbours": 2, "spins": "half opposed", "J_meV": 0.09}, {"pair": "Mn1–Mn1", "distance_Å": 5.93, "neighbours": 4, "spins": "parallel", "J_meV": 1.2}]}, "ground_state": {"method": "r²SCAN+U", "program": "dft", "energy_above_hull_meV_per_atom": 24, "magnetic_order": "ferrimagnetic", "kind_of_order_is_decided_in_this_method": false}, "notes_on_the_results": {"notes": ["They are fitted to E = −Σ J e·e over pairs of unit vectors, so a positive J favours parallel spins. There are 16 couplings, out to 6.5 Å, which take in those of longer bonds. Of the couplings, 4 are too small to tell from none, and taken as none. The fit misses the energies by 0.04 meV per spin, where those energies span 17 meV per spin. One of the orders lies 3.0 meV per spin below the calculated order.", "All of one atom's couplings add up to: Mn1 +4.77, Mn2 +13.1 meV. In such a sum each counts as positive where it favours this order. In the model, parallel spins lie 4.2 meV per spin above this order, with the structure held.", "Cooled in UppASD, the model ends in another collinear order, 3.0 meV per spin below this order. That gain is 36.6% of the cooled state's energy. In that state the Mn1–Mn2 pairs at 3.28 Å that are opposed in this order have a mean cosine of +1.00, and the Mn1–Mn2 pairs at 4.98 Å that are opposed in this order have a mean cosine of 0.00.", "In a classical Monte Carlo (UppASD) the cooled state orders at 39 K, against 64 K in mean field. Since that state isn't the collinear order that was calculated, neither of its temperatures is given as a value. In a ferrimagnet the Curie–Weiss temperature describes only the susceptibility far above the transition, and says little about the transition itself.", "The remaining notes are on the crystal's structure and ground state.", "The crystal's relaxation began in space group R32 with 20 atoms in the primitive cell, and didn't keep that symmetry.", "The magnetic order is undecided, since most of the net moment is that of Mn spins, alone or in chains or layers, on which the other spins' couplings largely cancel, and no order was obtained that differs only in that these alternate.", "Against the structure on which the magnetic orders were first compared, the lowest one's relaxation strains the crystal by up to 6.3% and shifts atoms by up to 0.14 Å."]}, "run_times": {"this_property": ["r²SCAN+U single point, 22 runs (spin-polarised): from 17 s (40 atoms, 24 k-points) to 86 s (80 atoms, 12 k-points) on 16 vCPUs (AMD EPYC), summing to 14 min.", "UppASD, classical Heisenberg Monte Carlo temperature scan with the model's ground state (6 spins and 42 couplings per cell, supercells of some thousands of spins): 35 s on 16 vCPUs (AMD EPYC).", "Together these used 3.8 vCPU-hours."]}}